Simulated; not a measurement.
{"formula": "ScNi2Zn2", "space_group": "C2/m", "property": "electric field gradients and quadrupole couplings", "method": {"name": "r²SCAN", "program": "our DFT code", "known_error": "In our tests on 74 crystals, 83 quadrupole couplings of various elements lay typically 10% from the measured ones, and within 25% four times in five, though small ones can be far off."}, "notes": ["The gradients are for atoms at rest. Vzz is the tensor's principal value of largest size. A coupling is the size of eQVzz/h, for the isotope's tabulated quadrupole moment Q (Stone, IAEA, INDC(NDS)-0833, 2021).", "The gradient at Ni is less sure than the known error says. In our repeats of gradients over 0.3 × 10²¹ V/m² that passed our other checks, our DFT code's and VASP's sizes differed by over a quarter at 17 of 48 sites of Ni and 12 of 44 of Ir, against 4% of all others."], "caution": "Some of these results are doubtful; see the notes after them.", "structure": {"cell": {"a": 7.313, "b": 4.322, "c": 4.704, "beta": 113.38}, "sites": [["Sc", "2a", 0, 0, 0], ["Ni", "4i", 0.3906, 0, 0.2233], ["Zn", "4i", 0.2409, 0, 0.6463]], "relaxed_in": "r²SCAN", "starting_structure": "a calculated one from the Alexandria database"}, "values": {"sites": {"Sc": {"Vzz_1e21_V_per_m2": 3.77, "asymmetry": 0.27, "Vzz_axis": "at 74° to its shortest bond (to Ni)", "isotope": "45Sc", "quadrupole_coupling_size_MHz": 20.1, "highest_NQR_line_MHz": 4.27}, "Ni": {"Vzz_1e21_V_per_m2": 1.61, "asymmetry": 0.35, "isotope": "61Ni", "quadrupole_coupling_size_MHz": 6.29, "highest_NQR_line_MHz": 3.21}, "Zn": {"Vzz_1e21_V_per_m2": 3.34, "asymmetry": 0.62, "isotope": "67Zn", "quadrupole_coupling_size_MHz": 9.87, "highest_NQR_line_MHz": 2.78}}}, "ground_state": {"method": "r²SCAN", "program": "our DFT code", "energy_above_hull_meV_per_atom": 60, "magnetic_order": "none"}, "notes_on_the_results": {"notes": ["At Ni and Zn, a coarser mesh of k-points may change the gradient by up to a quarter, or by 0.04 × 10²¹ V/m² where it is small."]}, "run_times": {"this_property": ["Our DFT code, r²SCAN single point with electric field gradients, 2 runs (5 atoms): 15 s (2,700 k-points) and 26 s (5,776 k-points) on 16 vCPUs (AMD EPYC)."]}}